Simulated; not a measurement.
{"formula": "Ba3AlSe4Cl", "space_group": "Pnma", "property": "Bader charges", "method": {"name": "r²SCAN+rVV10, with Bader's analysis of the density", "program": "our DFT code", "known_error": "In our tests on over 100 crystals, our DFT code's and VASP's mean charges of an element differed by 0.01 e in the median, and by about 0.3 e at most, in perchlorates, where our DFT code's match a calculation with all the electrons."}, "notes": ["A Bader charge is not an oxidation state: in a salt it's usually smaller, and in an alloy it also counts how the atoms share the space.", "Our own script averages the atoms' charges, and gives any maximum of the density on a bond between two like atoms of a non-metal or metalloid to those atoms.", "The remaining notes are on the crystal's structure and ground state.", "The gap in r²SCAN+rVV10 is typically 20 to 30% too narrow, by our tests."], "structure": {"cell": {"a": 12.671, "b": 9.872, "c": 8.732}, "sites": [["Ba", "4c", 0.0107, 0.25, 0.085], ["Ba", "8d", 0.1699, 0.0203, 0.5814], ["Al", "4c", 0.392, 0.25, 0.8132], ["Se", "4c", 0.2089, 0.25, 0.8654], ["Se", "4c", 0.4933, 0.25, 0.0399], ["Se", "8d", 0.0744, 0.5451, 0.1888], ["Cl", "4c", 0.2702, 0.25, 0.3386]], "relaxed_in": "r²SCAN+rVV10", "starting_structure": "a measured one from the Crystallography Open Database"}, "values": {"mean_charges_e": {"Ba": 1.5, "Al": 2.25, "Se": -1.48, "Cl": -0.85}, "mean_basin_volumes_Å3": {"Ba": 27.6, "Al": 5.5, "Se": 37.8, "Cl": 33.7}}, "ground_state": {"method": "r²SCAN+rVV10", "program": "our DFT code", "energy_above_hull_meV_per_atom": 0, "magnetic_order": "none"}, "run_times": {"this_property": ["Our DFT code, r²SCAN+rVV10 single point with Bader charges (36 atoms, 36 k-points): 36 s on 16 vCPUs (AMD EPYC)."]}}